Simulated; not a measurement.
{"fragment": "cyclo[CCH(O)CH2CH2CCHCHCH]", "formula": "C8H8O", "face": "Rh(100)", "about": "Part of a network of reactions for the thermal atomic layer deposition of Rh on itself. The slab was cut from the crystal at rev-vdW-DF2's lattice (a = 3.811 Å), and is 7.6 Å thick, with its lowest 60% of atoms held. In rev-vdW-DF2 its surface energy is 14% above that of the lowest face that was tried, (111). In rev-vdW-DF2's tests of this slab with Cl, CO and an adatom, a finer k-mesh than the energies' moved an energy of adsorption by up to 0.01 eV (0.6%), a wider cell (where the site was the same) by 0.007 eV (0.4%), and more held layers by 0.02 eV (1.1%), where the percentages are of those energies' mean size.", "method": "Plane-wave PAW DFT. rev-vdW-DF2 made the structures and vibrations, from starts that learned potentials proposed, and r²SCAN+rVV10, optB88-vdW and RPBE are single points on those structures. optB88-vdW is close kin to rev-vdW-DF2, so their agreement shows little, and RPBE has no dispersion, so it binds large fragments too weakly. A star marks what is adsorbed. Each fragment is alone in its cell on a clean face, where a film that grows is crowded and rough. Energies are electronic, with no zero-point energy unless they say so. The slab is Rh80, with its lowest 48 atoms held, in a cell of 1.16 nm² by 25 Å, with a dipole correction. Its k-mesh is 2×2 shifted for structures and 3×3 for energies, which are extrapolated from a Gaussian smearing of 0.2 eV. Each energy had a search for lower electronic states. rev-vdW-DF2's also tested for a magnet, and the other methods have spin only where it found one. Free molecules and solids were relaxed in rev-vdW-DF2 too, in cells and meshes of their own, and each method has one cutoff for them and the slab. Atoms count as bonded within 1.22 times the sum of their covalent radii plus 0.1 Å, and hollows of different stacking aren't told apart. Wavenumbers are with the slab held still, so by the reduced mass the stretch of a bond to one of its atoms is too low, by up to about half where that atom is much the lighter.", "search": "The learned potential PET-MAD relaxed 112 starts, which were made by docking it at random sites. It then tried 96 changes to the lowest. Another learned potential relaxed 144 more starts. DFT relaxed 2 of the proposed structures.", "known_errors": ["Against 9 binding energies of H, O and small molecules on Ru, Rh and Ir, derived from measurements, the mean absolute error was 0.33 eV (29% of the mean size) in rev-vdW-DF2, 0.49 (43%) in r²SCAN+rVV10, 0.33 (29%) in optB88-vdW and 0.29 (25%) in RPBE. In rev-vdW-DF2, all of them were too strong. RPBE's error is mostly that of NH₃ and two alkanes, which it binds too weakly or not at all. In rev-vdW-DF2, 7 differences between them of over 0.2 eV (0.61 on average) were 25% off, and 100% had the right sign. So rev-vdW-DF2 missed our pass mark (0.2 eV and 25%, with differences under 50% off and 85% right in sign). Trends between faces are barely tested. No measured case had a halogen, a precursor or a large ligand, or was on Mo or a compound.", "A random 75 early fragments were searched again, about three times as hard and from another seed. In rev-vdW-DF2 that found a state over 0.1 eV lower (3% of a mean formation energy) in 6 of them, by at most 0.8 eV. The larger ones among them had had about 50 to 65 starts on PET-MAD, where later ones have 112."], "first_starts_that_became_something_else_on_PET-MAD": {"cyclo[C(O)CCHCHCHCCH2CH2]* + H*": 13, "[O][CH]1[CH2][CH2][C]2[CH][CH][CH][C]21*": 10, "cyclo[CCCH2CH2CH(O)CCHCH]* + H*": 5, "[C]1[CH][CH][CH][C]2[O][CH]2[CH2][CH2]1*": 3, "others": 24}, "formation_energy_eV": {"reaction": "H2O(g) + 8 CH4(g) → cyclo[CCH(O)CH2CH2CCHCHCH]* + 13 H2(g)", "rev-vdW-DF2": 6.66, "r²SCAN+rVV10": 7.35, "optB88-vdW": 6.73, "RPBE": 10.19, "range": "3.53 eV, 46% of their mean size (0.69 eV without RPBE)", "signs": "agree"}, "in_rev-vdW-DF2": {"bonded": "O to 2 Rh; C to 2 Rh (×2); C to 1 Rh (×3)", "bonds_to_the_slab_Å": {"O1–Rh(s)": [2.1, 2.14], "C4–Rh(s)": [1.98, 2.06], "C5–Rh(s)": [2.35], "C7–Rh(s)": [2.15], "C9–Rh(s)": [2.22], "C11–Rh(s)": [2.03, 2.07]}, "own_bonds_Å": {"O1–C2": 1.44, "C2–C4": 1.51, "C4–C5": 1.47, "C5–C7": 1.46, "C7–C9": 1.45, "C9–C11": 1.48, "C11–C12": 1.52, "C2–C15": 1.54, "C12–C15": 1.55}, "bader_charge_e": -0.82, "bader_charges_e": {"O1": -0.93, "C2": 0.49, "C4": -0.2, "C5": -0.09, "C7": -0.08, "C9": -0.11, "C11": -0.18, "C12": 0.04, "C15": 0.04}, "work_function_eV": {"clean": 5.37, "with_it": 4.42}, "d_band_centre_of_the_bonded_atoms_when_clean_eV": -1.69, "largest_move_of_a_slab_atom_Å": 0.15, "wavenumbers_cm-1": "126 154 164 227 239 299 325 334 362 369 432 452 478 493 525 638 665 718 753 774 808 815 862 878 903 921 976 1001 1028 1056 1094 1117 1137 1184 1227 1254 1262 1283 1298 1307 1336 1397 1410 2858 2875 2913 2937 2942 2954 2983 3049", "poses_and_their_eV_above_it_on_the_structures_mesh": [["O to 2 Rh; C to 2 Rh (×2); C to 1 Rh (×3)", 0.0], ["O to 2 Rh; C to 2 Rh (×2); C to 1 Rh (×3)", 0.3]], "structure_Å": "O1 0.00 0.00 1.66; C2 -0.05 -1.24 2.39; H3 -0.96 -1.18 3.02; C4 -0.15 -2.44 1.48; C5 -0.32 -3.83 1.94; H6 -1.14 -4.03 2.64; C7 0.89 -4.63 2.15; H8 0.79 -5.55 2.72; C9 2.24 -4.13 1.92; H10 3.03 -4.72 2.40; C11 2.53 -2.71 1.60; C12 2.53 -1.67 2.71; H13 2.92 -0.72 2.31; H14 3.22 -1.99 3.51; C15 1.15 -1.41 3.35; H16 0.88 -2.26 4.01; H17 1.22 -0.52 3.99; Rh(s) 1.34 0.36 0.08; Rh(s) -1.41 0.38 0.10; Rh(s) 1.30 -2.31 0.03; Rh(s) -1.41 -2.30 -0.05; Rh(s) -1.32 -4.94 0.12; Rh(s) 1.37 -5.04 0.09; Rh(s) 3.93 -2.36 0.11"}, "run_times": ["a search for a fragment's poses with the learned potential PET-MAD (97 atoms): 737 s on 16 vCPUs (AMD EPYC).", "relaxations with a learned potential, and not DFT (97 atoms): 28 s on one shared H100.", "rev-vdW-DF2 relaxation of a slab, 3 runs (80 to 97 atoms): 67 to 361 s each on 16 vCPUs (Intel Xeon).", "rev-vdW-DF2 single point on a slab, with a search for lower electronic states, 3 runs (80 to 97 atoms): 36 to 509 s each on 16 vCPUs (AMD EPYC).", "r²SCAN+rVV10 single point on a slab, with a search for lower electronic states, 2 runs (80 to 97 atoms): 157 to 212 s each on 16 vCPUs (AMD EPYC).", "optB88-vdW single point on a slab, with a search for lower electronic states, 2 runs (80 to 97 atoms): 129 to 157 s each on 16 vCPUs (Intel Xeon).", "RPBE single point on a slab, with a search for lower electronic states, 2 runs (80 to 97 atoms): 49 to 153 s each on 16 vCPUs (AMD EPYC, Intel Xeon).", "rev-vdW-DF2 force constants of an adsorbate by finite differences in the DFT code, 3 runs (97 atoms): 862 to 1,963 s each on 16 vCPUs (AMD EPYC, Intel Xeon)."]}